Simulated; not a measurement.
{"formula": "RbTmSnBr6", "space_group": "P312", "property": "Mössbauer parameters", "of": {"nucleus": "119Sn"}, "method": {"name": "r²SCAN+rVV10", "program": "our DFT code", "known_error": "In our tests its isomer shifts missed 27 measured ones by 0.12 mm/s on average, and its splittings were typically a quarter off, and too large for tin(II)."}, "notes": ["The parameters are for atoms at rest. Velocities are for the γ ray of 23.87 keV. The splitting has the sign of eQVzz, for the excited level's tabulated quadrupole moment Q of −132 mb (Stone, IAEA, INDC(NDS)-0833, 2021).", "The isomer shift is against CaSnO₃ or SnO₂, from the density at the nucleus by a straight line that is fitted to the measured shifts of 27 sites. How well it ranks similar crystals hasn't been tested. Any hyperfine field from the 4f moments of Tm is left out.", "Spin–orbit coupling is left out, which can move the gradients at and beside Sn. In our tests it moved some heavy elements' by next to nothing, and Bi's in Bi₂Se₃ by over half.", "The remaining notes are on the crystal's structure and ground state.", "Tm is calculated as trivalent, with its 4f electrons held in the core, so their moment and levels are left out. Its PAW file is pslibrary's, regenerated with an added f projector that was set by agreement with VASP.", "Tm's empty 4f level may really lie below the conduction band, and narrow the gap.", "The gap in r²SCAN+rVV10 is usually too narrow, unless a real 4f level lies inside it.", "With spin–orbit coupling a gap in r²SCAN+rVV10 is usually too narrow, so it needn't be nearer the real one than the gap without.", "The ground state's values with spin–orbit coupling are our DFT code's without it, plus the changes that VASP finds in r²SCAN, since our DFT code can't add it with our PAW files that hold 4f electrons in the core."], "caution": "The crystal's structure or ground state is in some doubt; see the notes after the results.", "structure": {"cell": {"a": 7.476, "c": 6.995}, "sites": [["Rb", "1a", 0, 0, 0], ["Tm", "1d", "1/3", "2/3", 0.5], ["Sn", "1f", "2/3", "1/3", 0.5], ["Br", "6l", 0.0214, 0.3838, 0.2689]], "relaxed_in": "r²SCAN+rVV10", "starting_structure": "a calculated one from the Alexandria database"}, "values": {"sites": {"Sn": {"isomer_shift_mm_per_s": 4.24, "quadrupole_splitting_mm_per_s": -0.06, "Vzz_1e21_V_per_m2": 0.7, "asymmetry": 0, "Vzz_axis": "along c"}}}, "ground_state": {"method": "r²SCAN+rVV10", "program": "our DFT code", "energy_above_hull_meV_per_atom": 31, "magnetic_order_without_4f_moments": "none"}, "notes_on_the_results": {"notes": ["By Löwdin's projections, Sn's valence shell holds 1.97 s and 1.41 p electrons, of which the p orbital along the axis of Vzz holds 0.46 electrons, and the two across it 0.47 each on average. These counts move charge from anions to cations, so they compare only between sites with like neighbours, and to about 0.03 electron. In our tests an imbalance of under 0.2 electron followed the gradient poorly. In a few test crystals an s electron was worth about +3.6 mm/s of shift, and a p electron −0.4.", "The remaining notes are on the crystal's structure and ground state.", "The ground state's band edges weren't searched for again with spin–orbit coupling, so its gap with that may be too wide."]}, "run_times": {"this_property": ["Our DFT code, r²SCAN+rVV10 single point with electric field gradients (9 atoms, 150 k-points): 27 s on 4 vCPUs (Intel Xeon).", "Our DFT code, r²SCAN+rVV10 single point (9 atoms, 150 k-points): 44 s on 4 vCPUs (Intel Xeon).", "Together these used 4.7 vCPU-minutes."]}}